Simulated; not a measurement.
{"material": "amorphous SiO₂/largely crystalline HfO₂ with an oxide layer of 50% Be and 50% Nb, at 10.9×10¹⁴ cations/cm²", "family": "thinner and thicker dipole layers between amorphous silica and largely crystalline hafnia", "design": {"dopant": "Nb", "codopant": "Be", "share": 50, "cations": 12}, "added_cations_1e14_per_cm2": {"Be": 5.44, "Nb": 5.44}, "method": "Learned potentials made this structure. NEP89 quenched the two films, and PET-MAD relaxed them, and then, with every mass set to 25 u, melted the middle of the stack at 5000 K, held it at 3200 K for 4.5 ps, cooled it to 1400 K in 9 ps and then to 100 K, and relaxed it. r²SCAN at 500 eV (PAW, Γ point, dipole correction) then relaxed it for up to 12 steps, towards 0.12 eV/Å. Atoms tagged 0 stayed where the potentials put them, and those tagged 2 moved as one body. The undoped stacks' and crystalline oxides' values were calculated beforehand in the DFT code, with the same PAW files. A threshold shift is the vacuum step of a blank, which is the same stack with a layer of HfO₂, less this stack's. The blank's layer has as many cations as this one. What HSE06 adds to the blank is taken from a blank with eight. No cell was tested for whether bonds still join the silica to the hafnia.", "check_against_measurements": "At this dose the method failed its check. With La, Al and Y, mean shifts from the blank were 0.37 V off, where predicting no shift gives 0.29, though the three came out in the measured order. From the stack with no layer, which wasn't the check's zero, they were 0.20 V off. The measured values were interpolated or scaled from other doses, and the other elements and quantities are unchecked at this one. No measured shift was compared for Be. No measured shift was compared for Nb.", "limits": "There is no silicon channel, gate metal or fixed charge, and the layer was put at the interface by hand. The potentials have no explicit long-range electrostatics. PET-MAD's energies favour large dipoles more than r²SCAN's do, so it probably exaggerates differences between layers. The slab's free faces can set its gap. The melt's height is fixed by an assumed volume for each oxide, which the added thickness mostly repeats.", "note": "This is one small glass. Its step scatters from glass to glass by 0.6 to 1.2 V, depending on the layer, so only the mean of many is a prediction. A state's shares are as the DFT code divides it among the atoms, and another division would give other shares.", "zero_of_the_shifts": "The blank only adds HfO₂ to HfO₂, which should shift nothing, yet its vacuum step lies 0.41 ± 0.05 V from that of the stack with no layer, for an unknown cause. So the zero of these shifts is unsure by about that much, and those from the blank were mostly more negative than the measured ones. This layer's mean shift is negative from the blank and positive from the stack with no layer, so the calculation doesn't show which way it moves a threshold.", "threshold_shift_of_all_cells_V": {"mean": -0.128, "standard_error": 0.07, "cells": 126, "mean_from_the_stack_with_no_layer": 0.292}, "r2SCAN": {"vacuum_step_hafnia_less_silica_eV": -1.175, "slab_gap_eV": 3.444, "highest_filled_state_shares": {"O": 0.95, "Si": 0.0, "Hf": 0.05, "Nb": 0.0, "Be": 0.0}, "lowest_empty_state_shares": {"O": 0.32, "Si": 0.0, "Hf": 0.06, "Nb": 0.61, "Be": 0.0}, "threshold_shift_V": -0.629, "largest_force_left_eV_per_angstrom": 0.079, "dopants": {"Be": {"effective_coordination_number": 3.11, "oxygen_bond_angstrom": 1.563, "share_of_its_oxygens_on_Si": 0.41, "share_of_its_oxygens_on_Hf": 0.41}, "Nb": {"effective_coordination_number": 4.38, "oxygen_bond_angstrom": 1.899, "share_of_its_oxygens_on_Si": 0.07, "share_of_its_oxygens_on_Hf": 0.67}}, "Si_O_Si_bridges": 43, "oxygens_on_one_Si": 10, "O_O_bonds": 0}, "structure_from_the_learned_potentials": {"cell_angstrom": [10.5, 10.5, 30.0], "elements": "O O Si O O O O O O Si Si O Si Si Si O O O Si O O O Si O O O Si Si O O Si O O O Si O Si O O Si O O O O O Si O Si O Si Si O O Si Si Si O O O O O Si O O O O Si Si O O O O Hf Hf O Hf O O Hf O Hf O O Hf Hf O Hf O Hf O O O O O O Hf O O O O O Hf O Hf O O Hf Hf O O Hf O O O O O O O O O Hf O O O O Hf O O Hf Hf Hf O O Hf O Hf Hf O O O O O Hf O Nb O O O Nb O Nb Nb O O O Nb Be Nb O O Be Be O O O O O Be O O Be O O O Be O O", "tags": "100001000111110101000100000111101001000111011101100111001001000100101010111212121111222121222211111122111121212122212122121122121111222222221122111111111111111111111111111111111", "positions_angstrom": [[5.311, 4.499, 10.317], [2.27, 1.735, 8.561], [4.449, 5.534, 6.363], [8.019, 7.15, 5.371], [8.524, 3.012, 6.595], [10.316, 5.137, 10.627], [5.318, 6.712, 5.622], [0.569, 9.319, 8.811], [6.514, 10.289, 7.861], [2.881, 0.761, 9.728], [0.53, 7.632, 12.356], [5.909, 8.881, 10.039], [0.616, 1.382, 11.643], [3.057, 8.434, 13.223], [6.81, 8.898, 8.678], [0.741, 2.142, 13.04], [5.598, 1.404, 5.998], [8.357, 9.054, 9.349], [6.651, 0.181, 6.263], [6.735, 7.722, 7.568], [9.37, 0.597, 8.014], [4.894, 0.675, 12.796], [8.494, 4.187, 7.708], [1.124, 5.967, 8.486], [9.398, 8.479, 7.062], [2.342, 7.92, 7.34], [1.857, 1.486, 6.973], [9.833, 3.633, 10.313], [4.344, 1.203, 10.221], [0.474, 6.643, 13.665], [7.377, 3.145, 12.267], [7.057, 4.287, 8.408], [4.166, 5.442, 12.41], [2.818, 5.676, 6.269], [5.484, 4.293, 8.753], [3.711, 2.914, 12.083], [4.62, 2.615, 6.496], [8.17, 0.663, 5.826], [8.886, 5.684, 7.292], [5.664, 8.287, 11.537], [9.606, 8.195, 11.93], [6.476, 8.871, 12.852], [1.88, 10.378, 6.741], [6.182, 6.772, 11.375], [0.474, 2.563, 10.536], [1.221, 5.746, 10.111], [4.791, 5.529, 7.958], [3.004, 4.361, 12.027], [4.094, 8.337, 11.986], [1.972, 9.331, 7.974], [1.638, 6.504, 7.02], [1.89, 4.552, 13.188], [1.57, 8.836, 12.778], [5.601, 5.322, 11.684], [9.27, 1.555, 6.691], [6.573, 7.714, 5.949], [1.356, 7.056, 11.046], [0.367, 1.914, 6.414], [4.869, 4.063, 5.763], [6.318, 2.252, 11.459], [4.868, 2.918, 8.097], [9.285, 6.987, 6.409], [3.149, 9.836, 8.966], [8.587, 3.361, 11.263], [9.59, 3.572, 8.736], [6.321, 9.27, 5.476], [4.788, 1.782, 11.647], [9.541, 9.507, 8.318], [1.953, 0.626, 11.048], [3.066, 2.214, 6.176], [2.43, 4.734, 10.539], [0.346, 6.641, 6.018], [5.074, 9.978, 20.389], [8.173, 0.031, 19.603], [0.044, 0.419, 20.893], [3.185, 0.643, 23.092], [6.757, 0.448, 20.987], [8.435, 9.734, 22.613], [4.354, 3.151, 19.629], [6.683, 7.329, 24.627], [0.606, 2.058, 19.853], [8.112, 8.352, 16.991], [10.27, 3.638, 20.701], [4.885, 6.749, 20.11], [10.184, 5.89, 23.103], [3.181, 4.516, 24.577], [8.438, 3.226, 24.2], [10.366, 7.001, 16.426], [4.936, 8.477, 24.197], [4.382, 9.654, 16.932], [1.436, 7.006, 22.811], [4.933, 1.761, 22.806], [4.935, 7.008, 22.809], [3.182, 9.767, 24.56], [2.36, 3.172, 20.198], [8.303, 7.175, 20.578], [8.365, 4.17, 18.726], [10.127, 1.041, 15.32], [3.734, 8.456, 19.992], [9.069, 8.837, 19.939], [10.183, 7.328, 24.626], [3.185, 5.89, 23.103], [1.465, 5.168, 18.503], [1.717, 9.621, 20.376], [6.151, 3.089, 20.428], [1.698, 0.461, 18.877], [6.684, 5.893, 23.1], [0.659, 0.646, 16.986], [10.188, 2.076, 24.62], [0.056, 2.388, 17.939], [8.435, 8.48, 24.198], [6.528, 9.944, 18.567], [8.44, 4.485, 22.62], [1.439, 1.76, 22.801], [1.43, 9.732, 22.613], [8.932, 6.664, 18.695], [6.687, 9.772, 24.569], [8.33, 5.311, 16.391], [4.94, 9.733, 22.614], [10.189, 4.518, 24.578], [1.302, 5.051, 20.531], [3.185, 2.073, 24.627], [3.1, 5.949, 20.996], [0.939, 8.165, 19.166], [4.93, 4.482, 22.621], [4.934, 3.226, 24.202], [3.573, 9.495, 14.37], [6.685, 4.519, 24.571], [2.953, 8.442, 16.101], [5.527, 10.253, 14.356], [7.996, 3.689, 20.603], [6.346, 8.167, 20.655], [8.433, 7.009, 22.809], [10.187, 0.641, 23.094], [6.685, 2.079, 24.623], [1.435, 8.476, 24.198], [6.685, 0.643, 23.095], [3.187, 7.326, 24.629], [10.184, 9.77, 24.568], [8.436, 1.76, 22.807], [6.888, 5.668, 20.868], [3.27, 0.316, 21.018], [1.437, 3.225, 24.199], [1.435, 4.481, 22.618], [8.385, 1.574, 15.222], [10.118, 6.179, 21.035], [9.618, 10.147, 17.914], [5.968, 8.301, 15.242], [4.092, 1.246, 17.031], [2.482, 1.092, 16.21], [9.396, 5.929, 15.029], [10.042, 8.167, 17.885], [9.837, 0.401, 11.536], [8.734, 1.938, 19.588], [5.262, 1.376, 15.635], [6.35, 8.539, 17.193], [9.395, 9.539, 11.422], [2.865, 5.061, 17.325], [10.01, 4.274, 14.372], [4.423, 5.052, 18.969], [1.875, 5.861, 14.207], [6.988, 7.896, 14.062], [6.664, 4.556, 12.61], [4.622, 1.193, 18.936], [8.067, 2.24, 16.882], [1.227, 9.154, 16.672], [5.851, 7.167, 18.254], [0.657, 3.562, 13.563], [7.443, 0.006, 15.018], [7.8, 2.497, 13.675], [8.91, 2.766, 18.12], [8.116, 6.904, 14.119], [3.42, 6.852, 17.164], [3.723, 3.166, 17.521], [8.482, 5.414, 17.886], [2.092, 5.087, 15.688], [2.9, 7.183, 14.308]]}, "structure_after_r2SCAN": {"cell_angstrom": [10.5, 10.5, 30.0], "elements": "O O Si O O O O O O Si Si O Si Si Si O O O Si O O O Si O O O Si Si O O Si O O O Si O Si O O Si O O O O O Si O Si O Si Si O O Si Si Si O O O O O Si O O O O Si Si O O O O Hf Hf O Hf O O Hf O Hf O O Hf Hf O Hf O Hf O O O O O O Hf O O O O O Hf O Hf O O Hf Hf O O Hf O O O O O O O O O Hf O O O O Hf O O Hf Hf Hf O O Hf O Hf Hf O O O O O Hf O Nb O O O Nb O Nb Nb O O O Nb Be Nb O O Be Be O O O O O Be O O Be O O O Be O O", "tags": "100001000111110101000100000111101001000111011101100111001001000100101010111212121111222121222211111122111121212122212122121122121111222222221122111111111111111111111111111111111", "positions_angstrom": [[5.348, 4.447, 10.322], [2.27, 1.735, 8.561], [4.449, 5.534, 6.363], [8.019, 7.15, 5.371], [8.524, 3.012, 6.595], [10.394, 5.095, 10.639], [5.318, 6.712, 5.622], [0.569, 9.319, 8.811], [6.514, 10.289, 7.861], [2.9, 0.76, 9.714], [0.619, 7.566, 12.328], [5.896, 8.826, 10.008], [0.655, 1.345, 11.641], [3.133, 8.35, 13.182], [6.81, 8.898, 8.678], [0.834, 2.088, 13.033], [5.598, 1.404, 5.998], [8.35, 9.048, 9.332], [6.651, 0.181, 6.263], [6.735, 7.722, 7.568], [9.37, 0.597, 8.014], [4.938, 0.568, 12.726], [8.494, 4.187, 7.708], [1.124, 5.967, 8.486], [9.398, 8.479, 7.062], [2.342, 7.92, 7.34], [1.857, 1.486, 6.973], [9.859, 3.615, 10.308], [4.371, 1.195, 10.179], [0.569, 6.559, 13.614], [7.418, 3.071, 12.257], [7.057, 4.287, 8.408], [4.21, 5.4, 12.38], [2.818, 5.676, 6.269], [5.484, 4.293, 8.753], [3.789, 2.862, 12.069], [4.62, 2.615, 6.496], [8.17, 0.663, 5.826], [8.886, 5.684, 7.292], [5.726, 8.207, 11.495], [9.702, 8.132, 11.885], [6.59, 8.812, 12.755], [1.88, 10.378, 6.741], [6.263, 6.694, 11.354], [0.468, 2.512, 10.528], [1.288, 5.699, 10.093], [4.791, 5.529, 7.958], [3.074, 4.302, 11.968], [4.165, 8.247, 11.946], [1.972, 9.331, 7.974], [1.638, 6.504, 7.02], [1.946, 4.492, 13.104], [1.648, 8.778, 12.762], [5.655, 5.259, 11.688], [9.27, 1.555, 6.691], [6.573, 7.714, 5.949], [1.459, 7.004, 11.024], [0.367, 1.914, 6.414], [4.869, 4.063, 5.763], [6.376, 2.175, 11.43], [4.868, 2.918, 8.097], [9.285, 6.987, 6.409], [3.149, 9.836, 8.966], [8.602, 3.38, 11.249], [9.59, 3.572, 8.736], [6.321, 9.27, 5.476], [4.843, 1.713, 11.617], [9.541, 9.507, 8.318], [1.981, 0.595, 11.031], [3.066, 2.214, 6.176], [2.499, 4.669, 10.476], [0.346, 6.641, 6.018], [5.313, 9.756, 20.226], [8.417, -0.179, 19.464], [0.269, 0.182, 20.744], [3.424, 0.379, 22.937], [6.987, 0.209, 20.841], [8.673, 9.47, 22.458], [4.599, 2.958, 19.511], [6.922, 7.066, 24.472], [0.843, 1.821, 19.695], [8.329, 8.172, 16.812], [10.517, 3.398, 20.564], [5.11, 6.54, 19.942], [10.423, 5.626, 22.948], [3.419, 4.252, 24.422], [8.677, 2.962, 24.045], [10.528, 6.788, 16.318], [5.175, 8.213, 24.043], [4.603, 9.506, 16.821], [1.675, 6.742, 22.656], [5.172, 1.497, 22.652], [5.174, 6.745, 22.654], [3.421, 9.503, 24.405], [2.595, 2.934, 20.052], [8.532, 6.967, 20.452], [8.637, 3.967, 18.561], [10.267, 0.79, 15.166], [3.953, 8.238, 19.83], [9.305, 8.617, 19.79], [10.422, 7.065, 24.471], [3.424, 5.626, 22.949], [1.694, 4.944, 18.363], [1.963, 9.392, 20.223], [6.412, 2.857, 20.273], [1.913, 0.226, 18.722], [6.923, 5.629, 22.946], [0.842, 0.437, 16.813], [10.427, 1.812, 24.465], [0.285, 2.171, 17.782], [8.674, 8.216, 24.043], [6.768, 9.744, 18.43], [8.678, 4.221, 22.466], [1.678, 1.496, 22.646], [1.669, 9.468, 22.458], [9.127, 6.466, 18.564], [6.926, 9.508, 24.415], [8.365, 5.219, 16.27], [5.179, 9.469, 22.459], [10.428, 4.254, 24.423], [1.532, 4.814, 20.38], [3.424, 1.809, 24.472], [3.347, 5.693, 20.84], [1.169, 7.922, 19.028], [5.169, 4.218, 22.466], [5.173, 2.962, 24.047], [3.702, 9.378, 14.318], [6.924, 4.255, 24.417], [3.159, 8.265, 16.044], [5.628, 10.142, 14.27], [8.254, 3.481, 20.435], [6.563, 7.942, 20.507], [8.672, 6.745, 22.654], [10.425, 0.377, 22.939], [6.923, 1.815, 24.468], [1.674, 8.212, 24.043], [6.923, 0.38, 22.94], [3.426, 7.062, 24.474], [10.423, 9.506, 24.414], [8.675, 1.496, 22.652], [7.143, 5.439, 20.713], [3.503, 0.082, 20.866], [1.676, 2.961, 24.044], [1.674, 4.217, 22.463], [8.535, 1.367, 15.105], [10.346, 5.939, 20.881], [9.817, 9.946, 17.784], [6.072, 8.139, 15.113], [4.278, 1.076, 16.924], [2.671, 0.901, 16.085], [9.468, 5.83, 14.938], [10.248, 7.97, 17.781], [9.86, 0.378, 11.58], [8.981, 1.724, 19.435], [5.436, 1.271, 15.523], [6.575, 8.362, 17.037], [9.465, 9.503, 11.499], [3.104, 4.87, 17.201], [10.094, 4.176, 14.315], [4.686, 4.841, 18.804], [1.975, 5.762, 14.156], [7.103, 7.802, 13.947], [6.668, 4.456, 12.64], [4.844, 1.006, 18.811], [8.277, 2.035, 16.763], [1.406, 8.94, 16.56], [6.087, 6.989, 18.108], [0.751, 3.508, 13.521], [7.563, -0.191, 14.94], [7.892, 2.361, 13.615], [9.155, 2.555, 17.982], [8.223, 6.807, 13.979], [3.625, 6.682, 17.097], [3.935, 2.976, 17.411], [8.648, 5.233, 17.747], [2.304, 4.945, 15.581], [2.995, 7.078, 14.242]]}, "run_times": ["melt and quench of 2 cells with the learned potential PET-MAD, 64 runs (177 atoms): 2,100 to 5,420 s each on 4 vCPUs (AMD EPYC, Intel Xeon).", "r²SCAN relaxation, 127 runs (177 atoms): 115 to 738 s each on 16 vCPUs (AMD EPYC, Intel Xeon).", "HSE06 single point, 4 runs (177 atoms): 435 to 541 s each on 16 vCPUs (AMD EPYC)."]}